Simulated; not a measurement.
{"formula": "CsGa2Bi2", "space_group": "I4/mmm", "property": "orbital make-up of the electronic states", "method": {"name": "r²SCAN+rVV10, with Löwdin's projections of the states", "program": "our DFT code", "known_error": "In our tests on 61 crystals, our DFT code and VASP agreed within 0.05 eV on a centre and 1 point on a share nine times in ten, but another choice of orbitals often changes a share by 10 to 60% of itself, and typically moves a centre by 0.1 eV, or by 0.3 for an early metal's d and 0.7 for a metal's p."}, "notes": ["Our DFT code projects the states on free atoms' orbitals, made orthogonal by Löwdin's method, and our own script averages over energy, so counts and shares are approximate.", "A shell's centre is the mean energy of the middle 80% of its filled states, over all its element's atoms, and its marks are the means around their 10% and 90% points. Its count includes its share of the bonds, so a formally empty shell has one too.", "Energies are from the Fermi level, and states are counted down to −17 eV. A shell may have gaps between its marks, so its centre is a mean and needn't be a level. Weight in a distant band can pull a mark far out, and the centre too.", "Densities of states are of both spins, and are converged to about 5%, except beside narrow peaks and in dips. Those at the Fermi level are averaged over about 0.1 eV, so beside a steep edge they take in its tail.", "The empty d shell of Cs isn't projected on, though those of Ca, Sr and Ba are. So the other atoms' figures take in part of that weight, and can read up to about a fifth higher than they would beside one of those three.", "The rest of the states lies in shells that aren't named, such as most elements' outer s, or in no orbital, as between the atoms. Most metals' empty p shells aren't projected on, so their neighbours' counts and shares take in part of that weight.", "These states are calculated without spin–orbit coupling, which would split Bi 6p and Cs 5p."], "structure": {"cell": {"a": 4.721, "c": 15.303}, "sites": [["Cs", "2a", 0, 0, 0], ["Ga", "4d", 0, 0.5, 0.25], ["Bi", "4e", 0, 0, 0.3562]], "relaxed_in": "r²SCAN+rVV10", "starting_structure": "a calculated one from the Open Quantum Materials Database"}, "values": {"filled_shells": {"Cs 5p": {"electrons_per_atom": 6.0, "centre_eV": -10.05, "lower_mark_eV": -10.3, "upper_mark_eV": -9.9}, "Ga 4s": {"electrons_per_atom": 1.3, "centre_eV": -5.76, "lower_mark_eV": -9.8, "upper_mark_eV": -1.4}, "Ga 4p": {"electrons_per_atom": 1.8, "centre_eV": null, "lower_mark_eV": null, "upper_mark_eV": -1.2}, "Bi 6s": {"electrons_per_atom": 1.7, "centre_eV": -10.92, "lower_mark_eV": -12.2, "upper_mark_eV": -5.9}, "Bi 6p": {"electrons_per_atom": 3.5, "centre_eV": -2.7, "lower_mark_eV": -6.3, "upper_mark_eV": -1.0}}, "states_at_the_fermi_level_per_eV_per_atom": 0.13, "mean_states_per_eV_per_atom_in_ranges_from_the_fermi_level": {"−1.5 to 0 eV": 0.33, "−0.3 to 0 eV": 0.12, "0 to 0.3 eV": 0.15, "0 to 1.5 eV": 0.35}, "shares_at_the_fermi_level_percent": {"Ga 4s": 36, "Bi 6p": 29, "Ga 4p": 28, "Bi 6s": 2, "the rest": 6}, "states_at_the_fermi_level_per_eV_per_atom_of_its_element": {"Ga 4s": 0.12, "Ga 4p": 0.091, "Bi 6s": 0.005, "Bi 6p": 0.095}}, "ground_state": {"method": "r²SCAN+rVV10", "program": "our DFT code", "energy_above_hull_meV_per_atom": 0, "magnetic_order": "none"}, "notes_on_the_results": {"notes": ["Part of Ga 4p lies far down, among the s bands, which pull its lower mark down to −11.4 eV, and can pull its centre too, which comes out at −4.18 eV, so neither is given as a value.", "Within 1.5 eV of the Fermi level the density of states, per eV and atom and averaged over about 0.1 eV, is highest (0.72) at +1.30 eV. Within 1.5 eV of the Fermi level it is lowest (0.12) at −0.20 eV.", "The remaining notes are on the crystal's structure and ground state.", "Spin–orbit coupling takes the ground state's density of states at the Fermi level from 0.13 to 0.17 per eV per atom."]}, "run_times": {"this_property": ["Our DFT code, r²SCAN+rVV10 single point with density of states (5 atoms, 8×8×8 k-mesh, 15×15×15 k-mesh for the density of states): 15 s on 16 vCPUs (Intel Xeon)."]}}